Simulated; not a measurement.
{"formula": "C8H16Cl2O2Pt", "space_group": "C2/c", "property": "electric field gradients and quadrupole couplings", "method": {"name": "r²SCAN+rVV10", "program": "dft", "known_error": "In our tests on 74 crystals, 83 quadrupole couplings of various elements lay typically 10% from the measured ones, and within 25% four times in five, though small ones can be far off."}, "notes": ["The gradients are for atoms at rest. Vzz is the tensor's principal value of largest size. A coupling is the size of eQVzz/h, for the isotope's tabulated quadrupole moment Q (Stone, IAEA, INDC(NDS)-0833, 2021). A site's number counts its element's sites in the structure's order.", "Spin–orbit coupling is left out, which can move the gradients at and beside Pt. In our tests it moved some heavy elements' by next to nothing, and Bi's in Bi₂Se₃ by over half.", "Our tests had no ²H. Where water or a CH₃, NH₃ or NH₄ group turns, a measured coupling is an average, and can be far smaller.", "The remaining notes are on the crystal's structure and ground state.", "In a crystal of molecules, the gap in r²SCAN+rVV10 was typically 35 to 45% narrower than by G₀W₀ in our tests.", "With spin–orbit coupling a gap in r²SCAN+rVV10 is usually too narrow, so it needn't be nearer the real one than the gap without."], "caution": "Some of these results are doubtful; see the notes after them.", "structure": {"cell": {"a": 15.798, "b": 7.107, "c": 10.458, "beta": 99.59}, "sites": [["Pt", "4e", 0, 0.0254, 0.25], ["H", "8f", 0.0297, 0.4384, 0.4062], ["H", "8f", 0.0287, 0.236, 0.5007], ["H", "8f", 0.1324, 0.4571, 0.6192], ["H", "8f", 0.1278, 0.1608, 0.1019], ["H", "8f", 0.1861, 0.4871, 0.4845], ["H", "8f", 0.1922, 0.2704, 0.5689], ["H", "8f", 0.1928, 0.0008, 0.2087], ["H", "8f", 0.2374, 0.22, 0.1659], ["C", "8f", 0.0696, 0.3184, 0.4469], ["C", "8f", 0.0828, 0.2079, 0.3313], ["C", "8f", 0.1502, 0.3881, 0.5344], ["C", "8f", 0.1798, 0.1478, 0.1838], ["O", "8f", 0.156, 0.2411, 0.2968], ["Cl", "8f", 0.0975, 0.2132, 0.8432]], "relaxed_in": "r²SCAN+rVV10", "starting_structure": "a measured one from the Crystallography Open Database"}, "values": {"sites": {"Pt": {"Vzz_1e21_V_per_m2": null}, "H1": {"Vzz_1e21_V_per_m2": 2.6, "asymmetry": 0.05, "isotope": "2H", "quadrupole_coupling_size_MHz": 0.179, "highest_NQR_line_MHz": 0.137}, "H2": {"Vzz_1e21_V_per_m2": 2.64, "asymmetry": 0.05, "isotope": "2H", "quadrupole_coupling_size_MHz": 0.182, "highest_NQR_line_MHz": 0.139}, "H3": {"Vzz_1e21_V_per_m2": 2.83, "asymmetry": 0.04, "isotope": "2H", "quadrupole_coupling_size_MHz": 0.195, "highest_NQR_line_MHz": 0.148}, "H4": {"Vzz_1e21_V_per_m2": 2.68, "asymmetry": 0.11, "isotope": "2H", "quadrupole_coupling_size_MHz": 0.185, "highest_NQR_line_MHz": 0.144}, "H5": {"Vzz_1e21_V_per_m2": 2.83, "asymmetry": 0.03, "isotope": "2H", "quadrupole_coupling_size_MHz": 0.196, "highest_NQR_line_MHz": 0.148}, "H6": {"Vzz_1e21_V_per_m2": 2.83, "asymmetry": 0.03, "isotope": "2H", "quadrupole_coupling_size_MHz": 0.195, "highest_NQR_line_MHz": 0.148}, "H7": {"Vzz_1e21_V_per_m2": 2.73, "asymmetry": 0.1, "isotope": "2H", "quadrupole_coupling_size_MHz": 0.189, "highest_NQR_line_MHz": 0.146}, "H8": {"Vzz_1e21_V_per_m2": 2.68, "asymmetry": 0.12, "isotope": "2H", "quadrupole_coupling_size_MHz": 0.185, "highest_NQR_line_MHz": 0.144}, "C1": {"Vzz_1e21_V_per_m2": 0.91, "asymmetry": 0.85}, "C2": {"Vzz_1e21_V_per_m2": 6.44, "asymmetry": 0.8}, "C3": {"Vzz_1e21_V_per_m2": 1.04, "asymmetry": 0.14}, "C4": {"Vzz_1e21_V_per_m2": 5.89, "asymmetry": 0.03}, "O": {"Vzz_1e21_V_per_m2": 13.3, "asymmetry": 0.24, "isotope": "17O", "quadrupole_coupling_size_MHz": 8.23, "highest_NQR_line_MHz": 2.44}, "Cl": {"Vzz_1e21_V_per_m2": 15.3, "asymmetry": 0.08, "Vzz_axis": "towards a neighbouring Pt", "isotope": "35Cl", "quadrupole_coupling_size_MHz": 30.3, "highest_NQR_line_MHz": 15.1}}}, "ground_state": {"method": "r²SCAN+rVV10", "program": "dft", "energy_above_hull_meV_per_atom": 161, "magnetic_order": "none"}, "notes_on_the_results": {"notes": ["In 10²¹ V/m², Vzz comes out as +16.7 (asymmetry 0.33) at Pt. That isn't given as a value, since it's what is left of large parts that cancel, on which our codes have disagreed.", "Among the atoms of Cl, Vzz lies along 2 different directions.", "By Löwdin's projections, Cl's p orbital along the axis of Vzz holds 1.70 electrons, and the two across it 1.94 each on average. These counts move charge from anions to cations, so they compare only between sites with like neighbours, and to about 0.03 electron. In our tests such counts followed large changes of a gradient, but not always those of about 10%.", "Where the asymmetry is near 1, Vzz's sign and axis say little.", "The remaining notes are on the crystal's structure and ground state.", "Its volume ends 6% smaller than in the measured structure from which it began. The calculation leaves out thermal and zero-point expansion."]}, "run_times": {"this_property": ["r²SCAN+rVV10 single point with electric field gradients (58 atoms, 72 k-points): 20 s on 16 vCPUs (Intel Xeon).", "r²SCAN+rVV10 single point (58 atoms, 72 k-points): 28 s on 16 vCPUs (AMD EPYC).", "Together these used 13 vCPU-minutes."]}}